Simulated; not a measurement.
{"material": "amorphous Hf₀.₆Y₀.₄O₁.₅₄N₀.₁₇ on SiGe", "family": "amorphous insulators on silicon, germanium and other cubic channels", "design": {"channel": "SiGe", "host": "Hf", "guest": "Y", "share": 0.4, "nitrogen": 0.1}, "what": "one cell of amorphous Hf₀.₆Y₀.₄O₁.₅₄N₀.₁₇", "formula": "Hf21Y14N6O54", "method": "Quenched from the melt with the learned potential PET-MAD, which also gave the vibrations, and relaxed with its cell in r²SCAN (our DFT code). The gap with vibrations is from one snapshot, so its difference from the gap at rest is noisy. A gap is at Γ. It passes over one filled level for every 20 anions, and up to as many empty ones that are spread over fewer than ten atoms. The optical permittivity is from r²SCAN in VASP.", "check_against_measurements": {"summary": "This method failed its check, against internal photoemission from one group on 12 channels and photoemission from seven groups on silicon. Between channels, a change in the insulator's conduction edge over the channel's valence edge was 0.68 eV off (root mean square), where 0.5 was allowed and predicting no change gives 0.70. A change of insulator was 0.69 eV off for electrons, against 0.64, and 0.87 for holes, against 0.92. Without silica, both were about twice as far off as predicting no change. Against internal photoemission, the conduction edges of insulators other than silica lay 0.5 eV too low on silicon, on average, and 0.5 eV too high on germanium. Barriers for holes were 0.7 eV too high on average, and Al₂O₃'s and HfO₂'s on silicon 0.9 to 2.3 eV too high. Nine of the alloy channels weren't compared, SiGe among them. The channel's gap, which the barrier for electrons subtracts, is unchecked, as are the density, the permittivity and the bonds.", "properties": {}}, "caveats": ["By our own rule, a cell is partly crystallised if its cations' strongest Bragg peak is over half a perfect crystal's. Glassy ones have 0.15 to 0.4 of it, and some lie between.", "The hybrid's gaps of these glasses can miss those of real films by about 2 eV either way. Silica's is 9.9 eV against a measured 8.9 (Afanas'ev and Stesmans, 2000)."], "quench_ps": 13.8, "partly_crystallised": false, "density_g_cm3": 7.502, "optical_permittivity_zz": 4.186, "gap_ev": {"r2scan": 3.981, "hse06": 4.88, "dielectric_dependent_pbe0": 5.534, "dielectric_dependent_pbe0_with_vibrations": 5.25}, "cations": {"Hf": {"anions_around": 6.143, "median_bond_angstrom": 2.096}, "Y": {"anions_around": 6.643, "median_bond_angstrom": 2.298}}, "largest_force_left_ev_angstrom": 0.628, "structure_from_learned_potential": {"lattice_angstrom": [[11.028, 0.0, 0.0], [0.0, 11.028, 0.0], [0.0, 0.0, 11.028]], "sites_fractional": [["Hf", 0.5939, 0.6221, 0.1235], ["O", 0.5006, 0.0131, 0.032], ["Hf", 0.3222, 0.4331, 0.9957], ["Hf", 0.1449, 0.6817, 0.0341], ["O", 0.4096, 0.6146, 0.6667], ["Hf", 0.3722, 0.7872, 0.5951], ["Hf", 0.1886, 0.823, 0.3692], ["O", 0.6667, 0.5003, 0.2692], ["O", 0.2375, 0.3708, 0.6767], ["O", 0.8854, 0.2158, 0.2045], ["O", 0.163, 0.3327, 0.9495], ["O", 0.0682, 0.9601, 0.3857], ["O", 0.3201, 0.8404, 0.7623], ["Hf", 0.6202, 0.7943, 0.3586], ["O", 0.034, 0.9263, 0.6272], ["Hf", 0.0318, 0.5456, 0.3795], ["O", 0.4982, 0.6916, 0.2771], ["Hf", 0.1664, 0.9737, 0.8375], ["O", 0.8466, 0.988, 0.3324], ["N", 0.5907, 0.7252, 0.9632], ["O", 0.5023, 0.0899, 0.5728], ["Y", 0.3641, 0.2151, 0.6476], ["O", 0.5074, 0.2407, 0.7823], ["Y", 0.32, 0.2752, 0.2949], ["Hf", 0.7833, 0.3954, 0.1759], ["Y", 0.4019, 0.6789, 0.8734], ["O", 0.6272, 0.5265, 0.5271], ["Y", 0.8846, 0.8498, 0.1507], ["N", 0.9522, 0.4627, 0.236], ["N", 0.1968, 0.4626, 0.3944], ["O", 0.6626, 0.2634, 0.1263], ["Y", 0.883, 0.1291, 0.0099], ["O", 0.7437, 0.0132, 0.098], ["O", 0.0186, 0.1682, 0.4625], ["Hf", 0.0555, 0.6772, 0.7596], ["O", 0.9709, 0.3148, 0.7237], ["N", 0.8845, 0.7319, 0.7224], ["N", 0.201, 0.5754, 0.8864], ["O", 0.2943, 0.6829, 0.4555], ["Y", 0.5497, 0.4453, 0.7062], ["O", 0.0224, 0.7334, 0.4099], ["O", 0.135, 0.2296, 0.2126], ["Hf", 0.6468, 0.9017, 0.9793], ["O", 0.2121, 0.0962, 0.7069], ["O", 0.0942, 0.8079, 0.8829], ["Hf", 0.1465, 0.0518, 0.5417], ["O", 0.7339, 0.306, 0.6593], ["O", 0.9689, 0.6862, 0.0619], ["Y", 0.7924, 0.6113, 0.5906], ["O", 0.4189, 0.5681, 0.0831], ["O", 0.7288, 0.513, 0.0442], ["O", 0.3853, 0.2877, 0.0801], ["Hf", 0.2808, 0.5042, 0.5537], ["O", 0.7276, 0.5152, 0.7755], ["O", 0.773, 0.7685, 0.4621], ["O", 0.1896, 0.4997, 0.1227], ["O", 0.1846, 0.7232, 0.2167], ["Hf", 0.3434, 0.9461, 0.0905], ["O", 0.8235, 0.8471, 0.957], ["Y", 0.6844, 0.1199, 0.2672], ["O", 0.1327, 0.5834, 0.6292], ["O", 0.0061, 0.004, 0.1312], ["O", 0.9187, 0.4853, 0.5059], ["O", 0.3063, 0.9506, 0.2672], ["Hf", 0.8268, 0.3627, 0.8204], ["Y", 0.8817, 0.2933, 0.5269], ["O", 0.446, 0.469, 0.871], ["Hf", 0.4299, 0.021, 0.422], ["Y", 0.8085, 0.6503, 0.9161], ["O", 0.5159, 0.8437, 0.5074], ["Hf", 0.0091, 0.1073, 0.2779], ["O", 0.489, 0.1757, 0.3283], ["Hf", 0.0585, 0.367, 0.1201], ["Hf", 0.9017, 0.8996, 0.4832], ["O", 0.4391, 0.3785, 0.5456], ["O", 0.6693, 0.9711, 0.8183], ["Hf", 0.5826, 0.4024, 0.4052], ["N", 0.2776, 0.9203, 0.5068], ["O", 0.2426, 0.0385, 0.9818], ["O", 0.8057, 0.0111, 0.5947], ["O", 0.001, 0.046, 0.8654], ["O", 0.5724, 0.9578, 0.3117], ["O", 0.7076, 0.7613, 0.1927], ["Y", 0.6549, 0.1218, 0.692], ["O", 0.7274, 0.2874, 0.3876], ["O", 0.284, 0.156, 0.4598], ["O", 0.7424, 0.2107, 0.8807], ["Y", 0.8731, 0.9246, 0.7716], ["Y", 0.5418, 0.2116, 0.9821], ["Hf", 0.1137, 0.4147, 0.7992], ["O", 0.9648, 0.5273, 0.8328], ["O", 0.3054, 0.7892, 0.0196], ["O", 0.4371, 0.429, 0.3049], ["O", 0.9145, 0.3378, 0.0008], ["Y", 0.3266, 0.585, 0.2667]]}, "structure_after_r2scan": {"lattice_angstrom": [[11.01, 0.227, -0.26], [0.227, 10.876, 0.302], [-0.26, 0.302, 11.0]], "sites_fractional": [["Hf", 0.5668, 0.6358, 0.122], ["O", 0.53, 0.0277, 0.0714], ["Hf", 0.2974, 0.4369, 0.9986], ["Hf", 0.1355, 0.6943, 0.0274], ["O", 0.4152, 0.6028, 0.683], ["Hf", 0.3722, 0.7636, 0.5761], ["Hf", 0.186, 0.8457, 0.3266], ["O", 0.6619, 0.5165, 0.2691], ["O", 0.245, 0.3649, 0.6831], ["O", 0.9071, 0.2155, 0.1716], ["O", 0.1438, 0.3467, 0.9405], ["O", 0.0508, 0.9314, 0.4356], ["O", 0.2661, 0.7979, 0.7232], ["Hf", 0.6229, 0.757, 0.3736], ["O", 0.062, 0.9372, 0.6796], ["Hf", 0.0304, 0.5195, 0.3627], ["O", 0.4859, 0.6938, 0.273], ["Hf", 0.1623, 0.9836, 0.8601], ["O", 0.8459, 0.0564, 0.3721], ["N", 0.5066, 0.7887, 0.0036], ["O", 0.5126, 0.0701, 0.5861], ["Y", 0.3677, 0.2059, 0.6444], ["O", 0.5008, 0.2312, 0.7861], ["Y", 0.3205, 0.2676, 0.2995], ["Hf", 0.7638, 0.3936, 0.1818], ["Y", 0.3776, 0.6836, 0.8714], ["O", 0.6391, 0.5856, 0.4938], ["Y", 0.8952, 0.8093, 0.2211], ["N", 0.9351, 0.4552, 0.2159], ["N", 0.2046, 0.4424, 0.3961], ["O", 0.6724, 0.2485, 0.1053], ["Y", 0.8372, 0.1431, 0.9984], ["O", 0.7901, 0.982, 0.1248], ["O", 0.0453, 0.1668, 0.4635], ["Hf", 0.0904, 0.7281, 0.725], ["O", 0.9754, 0.3121, 0.7058], ["N", 0.9072, 0.7731, 0.6551], ["N", 0.1886, 0.5899, 0.8781], ["O", 0.3032, 0.6644, 0.4476], ["Y", 0.5437, 0.4388, 0.7327], ["O", 0.0507, 0.7008, 0.3376], ["O", 0.134, 0.2221, 0.22], ["Hf", 0.6611, 0.8933, 0.0174], ["O", 0.2349, 0.0821, 0.7183], ["O", 0.046, 0.8048, 0.8823], ["Hf", 0.1634, 0.034, 0.5533], ["O", 0.7188, 0.3248, 0.6239], ["O", 0.9651, 0.6931, 0.0791], ["Y", 0.8174, 0.6086, 0.5978], ["O", 0.3929, 0.578, 0.0743], ["O", 0.6947, 0.5232, 0.045], ["O", 0.3675, 0.2938, 0.0988], ["Hf", 0.2837, 0.494, 0.5515], ["O", 0.719, 0.5284, 0.7683], ["O", 0.8061, 0.7842, 0.4177], ["O", 0.1695, 0.5008, 0.1256], ["O", 0.2297, 0.7487, 0.1805], ["Hf", 0.3737, 0.924, 0.08], ["O", 0.7663, 0.7866, 0.9146], ["Y", 0.6727, 0.1053, 0.2622], ["O", 0.1334, 0.5779, 0.626], ["O", 0.0553, 0.945, 0.2119], ["O", 0.9153, 0.4702, 0.4894], ["O", 0.3277, 0.9549, 0.2531], ["Hf", 0.8308, 0.3745, 0.7901], ["Y", 0.8792, 0.2651, 0.5172], ["O", 0.441, 0.4417, 0.8947], ["Hf", 0.4449, 0.0064, 0.4267], ["Y", 0.8406, 0.6066, 0.9471], ["O", 0.5257, 0.8211, 0.5164], ["Hf", 0.0074, 0.1014, 0.2919], ["O", 0.4931, 0.1597, 0.3308], ["Hf", 0.0421, 0.352, 0.1081], ["Hf", 0.8931, 0.9142, 0.5201], ["O", 0.4543, 0.3889, 0.5556], ["O", 0.7117, 0.0181, 0.8789], ["Hf", 0.5968, 0.423, 0.4189], ["N", 0.2825, 0.909, 0.4837], ["O", 0.2887, 0.0549, 0.9718], ["O", 0.82, 0.0401, 0.6283], ["O", 0.9976, 0.0515, 0.9052], ["O", 0.5923, 0.9368, 0.3331], ["O", 0.6993, 0.7601, 0.1777], ["Y", 0.6576, 0.1312, 0.708], ["O", 0.7275, 0.2995, 0.3589], ["O", 0.2953, 0.1449, 0.4672], ["O", 0.7241, 0.2539, 0.8591], ["Y", 0.8786, 0.9143, 0.8061], ["Y", 0.5094, 0.2212, 0.9874], ["Hf", 0.1058, 0.4334, 0.7737], ["O", 0.9473, 0.5404, 0.7821], ["O", 0.2562, 0.8293, 0.9632], ["O", 0.449, 0.4244, 0.3142], ["O", 0.8982, 0.3697, 0.9737], ["Y", 0.3176, 0.5769, 0.2659]]}, "run_times": ["r²SCAN and HSE06 on the channel's crystal in our DFT code (8 atoms): 40 s on 16 vCPUs (AMD EPYC).", "melt, quench and vibrations of the glass with PET-MAD, 6 runs (95 atoms): 874 to 1,043 s each on 4 vCPUs (Intel Xeon).", "r²SCAN relaxation of the glass in our DFT code, 6 runs (95 atoms): 174 to 1,199 s each on 16 vCPUs (AMD EPYC, Intel Xeon).", "levels of the glass in our DFT code, once with HSE06 and twice with dielectric-dependent PBE0, 6 runs (95 atoms): 443 to 606 s each on 16 vCPUs (AMD EPYC, Intel Xeon).", "melt and quench of the insulator on the channel with PET-MAD, 10 runs (220 atoms): 545 to 1,591 s each on 16 vCPUs (AMD EPYC, Intel Xeon).", "r²SCAN relaxation of the stack in our DFT code, 10 runs (220 atoms): 201 to 731 s each on 16 vCPUs (AMD EPYC, Intel Xeon)."]}